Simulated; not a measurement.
{"formula": "Mg2Ir3Sn", "space_group": "P-3m1", "property": "Mössbauer parameters", "of": {"nucleus": "193Ir"}, "method": {"name": "r²SCAN", "program": "dft", "known_error": "These runs use's own PAW data, which differ from the ground state's."}, "notes": ["Spin–orbit coupling is left out, which can move the gradients at and beside Ir and Sn. In our tests it moved some heavy elements' by next to nothing, and Bi's in Bi₂Se₃ by over half."], "caution": "Some of these results are doubtful; see the notes after them.", "values": {"sites": {"Ir1": {"isomer_shift_mm_per_s": -0.79, "quadrupole_splitting_mm_per_s": 0.6, "Vzz_1e21_V_per_m2": 3.87, "asymmetry": 0, "Vzz_axis": "along c (towards a neighbouring Sn)"}, "Ir2": {"isomer_shift_mm_per_s": -0.96, "quadrupole_splitting_mm_per_s": -0.26}}, "mean_isomer_shift_mm_per_s": -0.9}, "structure": {"cell": {"a": 4.43, "c": 5.412}, "sites": [["Mg", "2d", "1/3", "2/3", 0.1554], ["Ir", "1a", 0, 0, 0], ["Ir", "2d", "1/3", "2/3", 0.6634], ["Sn", "1b", 0, 0, 0.5]], "relaxed_in": "r²SCAN", "starting_structure": "a guess, made by putting other elements into another crystal's structure, and relaxing or resizing it with learned potentials"}, "ground_state": {"method": "r²SCAN", "program": "dft", "energy_above_hull_meV_per_atom": 0, "magnetic_order": "none"}, "notes_on_the_results": {"notes": ["The parameters are for atoms at rest. Velocities are for the γ ray of 73 keV. The splitting has the sign of eQVzz, for the ground level's tabulated quadrupole moment Q of +751 mb (Stone, IAEA, INDC(NDS)-0833, 2021). A site's number counts its element's sites in the structure's order.", "At Ir1, a coarser mesh of k-points changes the quadrupole splitting by 0.05 mm/s.", "At Ir2, a coarser mesh of k-points changes the quadrupole splitting by 0.07 mm/s.", "So its gradient, in 10²¹ V/m², isn't given as a value: Vzz = −1.70 along c (towards a neighbouring Mg) and η = 0.", "By Löwdin's projections in the DFT code, Ir1's d orbitals hold 8.48 electrons, and dxy + dx²−y² − (dxz + dyz)/2 − dz² is +0.18, with z along the axis of Vzz; Ir2's d orbitals hold 8.44 electrons, and dxy + dx²−y² − (dxz + dyz)/2 − dz² is −0.09, with z along the axis of Vzz. These counts move charge from anions to cations, so they compare only between sites with like neighbours, and to about 0.03 electron. A positive imbalance makes Vzz more positive, but uneven p orbitals, which aren't counted, often outweigh it.", "The isomer shift is against Ir metal, from the density at the nucleus by a straight line that is fitted to the measured shifts of 7 sites. So few sites make the known error itself unsure, and five of them are complex ions, which we calculated in salts of our own choice.", "The remaining notes are on the crystal's structure and ground state.", "Learned potentials relaxed some other structures of this formula and put them higher, and DFT didn't calculate them, so one may still be lower."]}, "run_times": {"this_property": ["r²SCAN single point with electric field gradients (6 atoms, 4,500 k-points): 38 s on 4 vCPUs (Intel Xeon).", "r²SCAN single point with electric field gradients on a coarser k-mesh as a check (6 atoms, 2,304 k-points): 59 s on 4 vCPUs (Intel Xeon).", "r²SCAN single point (6 atoms, 972 k-points): 15 s on 4 vCPUs (AMD EPYC).", "Together these used 7.5 vCPU-minutes."]}}